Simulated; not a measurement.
{"formula": "Ca2La3Mg3", "space_group": "Immm", "property": "Bader charges", "method": {"name": "r²SCAN, with Bader's analysis of the density", "program": "our DFT code", "known_error": "In our tests on over 100 crystals, our DFT code's and VASP's mean charges of an element differed by 0.01 e in the median, and by about 0.3 e at most, in perchlorates, where our DFT code's match a calculation with all the electrons."}, "notes": ["Sites are numbered by element in the order of the structure's list, and are given only where an element's atoms differ by 0.05 e or more.", "A Bader charge is not an oxidation state: in a salt it's usually smaller, and in an alloy it also counts how the atoms share the space.", "Our own script averages the atoms' charges, and gives any maximum of the density on a bond between two like atoms of a non-metal or metalloid to those atoms.", "The remaining notes are on the crystal's structure and ground state.", "r²SCAN can give a metal moments that are too large, or that the real one lacks, and can choose the wrong order."], "caution": "Some of these results are doubtful; see the notes after them.", "values": {"mean_charges_e": null}, "structure": {"cell": {"a": 3.969, "b": 5.799, "c": 23.758}, "sites": [["Ca", "4i", 0, 0, 0.2335], ["La", "2a", 0, 0, 0], ["La", "4j", 0.5, 0, 0.3819], ["Mg", "2c", 0.5, 0.5, 0], ["Mg", "4j", 0.5, 0, 0.1176]], "relaxed_in": "r²SCAN", "starting_structure": "a calculated one from the Alexandria database"}, "ground_state": {"method": "r²SCAN", "program": "our DFT code", "energy_above_hull_meV_per_atom": 48, "magnetic_order": "ferrimagnetic", "kind_of_order_is_decided_in_this_method": false}, "notes_on_the_results": {"notes": ["A run for this analysis departs from the ground state's: a moment differs by 0.39 μB. So one of the two isn't converged, or they are in different states. For that reason its figures, which follow, don't count as the crystal's values.", "Bader charges, in e, as each element's mean: Ca +0.93, La +0.35 and Mg −0.97.", "Where an element's atoms differ, their charges by site are: La1 +0.67, La2 +0.19, Mg1 −0.60 and Mg2 −1.16.", "The atoms' regions have mean volumes, in Å³, of: Ca 22.4, La 39.3 and Mg 36.9.", "The remaining notes are on the crystal's structure and ground state.", "The magnetic order is undecided, since the lowest states are too close to rank with confidence."]}, "run_times": {"this_property": ["Our DFT code, r²SCAN single point with Bader charges (8 atoms, 960 k-points, spin-polarised): 10 min on 16 vCPUs (AMD EPYC)."]}}